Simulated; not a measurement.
{"material": "amorphous Tb₀.₆In₀.₄O₁.₅ on monolayer WSe₂", "family": "amorphous insulators on monolayer channels", "design": {"channel": "WSe2", "host": "Tb", "guest": "In", "share": 0.4, "nitrogen": 0}, "what": "one periodic stack of amorphous Tb₀.₆In₀.₄O₁.₅ and monolayer WSe₂, with two interfaces", "formula": "In20Tb30W12H8O79Se24", "method": "A stack is periodic, with one perfect trigonal prismatic sheet of 12 formula units between the two faces of a film of the insulator. The film was melted and quenched alone by the learned potential PET-MAD, with every mass set to 25 u, and four hydrogens on each face, which extra anions balance (two H₂O in an oxide). Restraints kept it within 21 Å, the anions apart, and each hydrogen on an anion near its face. That potential, with D3's dispersion, laid the sheet on the film and set the stack's height. Then r²SCAN+rVV10 relaxed its atoms for up to about eight steps at Γ, and r²SCAN at one other k-point lined up the sheet and the film's middle by the potentials at their atoms. The insulator's edges are medians over 6 cells of the glass alone, which PET-MAD quenched and r²SCAN relaxed. They are from PBE0 with 1/ε∞ of exact exchange, in one snapshot of PET-MAD's zero-point and 300 K vibrations. The sheet is cut from the 2H crystal, as r²SCAN+rVV10 relaxes that. Its edges are the free sheet's in HSE06, each moved as spin–orbit coupling moves r²SCAN's. The code is our DFT code, but for the crystal, the spin–orbit shifts and the glass's ε∞, which are VASP's.", "check_against_measurements": {"summary": "This method failed its check, against 20 barriers for holes by photoemission on MoS₂ and WS₂ of one or more layers. A change of insulator was 1.31 eV off (root mean square), where 0.5 was allowed and predicting no change gives 1.28. The values were 1.0 eV off, and the worst, one each of TiO₂ and ZnO, 2.5 eV. Three changes of channel on silica were 0.95 eV off, against 0.57. Six conduction edges by internal photoemission were from 0.4 eV too low to 1.4 eV too high. These figures are from before hydrogen was tethered to the anions in the melt. The channel's gap, which the barrier for electrons subtracts, is unchecked, as are the density, the permittivity and the bonds.", "properties": {}}, "known_limit": "Where our DFT code holds a lanthanide's 4f shell in the core, it uses pslibrary's PAW files with an added f projector. That projector was set by agreement with VASP, so a repeat in VASP isn't wholly independent.", "caveats": ["The barriers rest on the dipoles of the film's faces, which the potential and the assumed amount of hydrogen set, and the standard errors leave that out. The potential feels no long-range field, and nothing keeps a film unpolarised. So a stack's barriers are for the film's middle, between faces whose own can differ by 2 eV. An insulator that is grown on a sheet may meet it quite differently, and its screening of the sheet's gap isn't included.", "A stack has a gap if r²SCAN gives it over 0.3 eV at its one k-point. The others are averaged in, and the mean is unsound if they are the majority.", "The learned potential treated Tb as Y. DFT has Tb with its 4f shell in the core, so the edges leave out any 4f levels.", "By our own rule, a cell is partly crystallised if its cations' strongest Bragg peak is over half a perfect crystal's. Glassy ones have 0.15 to 0.4 of it, and some lie between.", "The hybrid's gaps of these glasses can miss those of real films by about 2 eV either way. Silica's is 9.9 eV against a measured 8.9 (Afanas'ev and Stesmans, 2000).", "The quick quench leaves defects in some films, such as molecules of water, or silicon with under four anions."], "this_stack": {"electron_barrier_ev": 1.452, "hole_barrier_ev": 1.039, "r2scan_gap_at_one_k_point_ev": 1.692}, "mean_of_all_stacks": {"electron_barrier_ev": 1.053, "hole_barrier_ev": 1.439, "percent_with_a_gap": 93.75}, "partly_crystallised": false, "strongest_bragg_peak_of_the_cations": 0.32, "closest_pair_across_without_hydrogen": {"atoms": "Se–O", "angstrom": 3.0}, "hydrogens_on_no_anion": 0, "oxygens_with_two_or_more_hydrogens": 0, "quench_ps": 15.3, "structure_from_learned_potential": {"lattice_angstrom": [[11.424, 0.0, 0.0], [-5.712, 9.894, 0.0], [0.0, 0.0, 24.647]], "sites_fractional": [["W", 0.1629, 0.6538, 0.0628], ["Se", 0.8237, 0.3165, 0.9983], ["Se", 0.8299, 0.3205, 0.1302], ["W", 0.3289, 0.9869, 0.0634], ["Se", 0.9948, 0.6517, 0.9965], ["Se", 0.9969, 0.6535, 0.1308], ["W", 0.1621, 0.1513, 0.0622], ["Se", 0.8282, 0.8175, 0.9957], ["Se", 0.8289, 0.8178, 0.1313], ["W", 0.3296, 0.486, 0.0628], ["Se", 0.993, 0.1508, 0.9953], ["Se", 0.9943, 0.1502, 0.1287], ["W", 0.4956, 0.8176, 0.063], ["Se", 0.1624, 0.486, 0.9955], ["Se", 0.1636, 0.4885, 0.1292], ["W", 0.4953, 0.3184, 0.0638], ["Se", 0.1618, 0.9844, 0.9952], ["Se", 0.1627, 0.9873, 0.1304], ["W", 0.6615, 0.6515, 0.0638], ["Se", 0.3295, 0.3186, 0.996], ["Se", 0.327, 0.3185, 0.1302], ["W", 0.8263, 0.9828, 0.0633], ["Se", 0.4961, 0.6514, 0.9952], ["Se", 0.4943, 0.6514, 0.131], ["W", 0.6589, 0.1492, 0.0648], ["Se", 0.3301, 0.821, 0.9959], ["Se", 0.329, 0.8192, 0.1304], ["W", 0.8278, 0.4873, 0.0642], ["Se", 0.4957, 0.1523, 0.996], ["Se", 0.4937, 0.1517, 0.132], ["W", 0.9959, 0.8196, 0.0637], ["Se", 0.6615, 0.4852, 0.9961], ["Se", 0.6611, 0.4856, 0.1317], ["W", 0.9957, 0.3195, 0.0628], ["Se", 0.6618, 0.9855, 0.9961], ["Se", 0.66, 0.9819, 0.1309], ["Tb", 0.3808, 0.2199, 0.6921], ["O", 0.8449, 0.3537, 0.6985], ["O", 0.713, 0.8117, 0.614], ["In", 0.6506, 0.896, 0.4568], ["O", 0.0232, 0.5062, 0.6211], ["Tb", 0.2478, 0.3646, 0.5618], ["O", 0.435, 0.8253, 0.5742], ["O", 0.3868, 0.9666, 0.264], ["Tb", 0.132, 0.4733, 0.8262], ["O", 0.929, 0.718, 0.8734], ["Tb", 0.9082, 0.9965, 0.5845], ["O", 0.157, 0.4219, 0.3549], ["O", 0.9578, 0.5217, 0.3841], ["In", 0.015, 0.5489, 0.718], ["In", 0.8002, 0.4243, 0.6271], ["O", 0.323, 0.2259, 0.597], ["O", 0.4885, 0.9367, 0.4415], ["O", 0.7263, 0.2176, 0.4575], ["O", 0.57, 0.9995, 0.6609], ["Tb", 0.6869, 0.5825, 0.7006], ["O", 0.5793, 0.312, 0.8551], ["Tb", 0.5325, 0.3408, 0.5642], ["O", 0.1775, 0.7923, 0.3378], ["Tb", 0.1183, 0.1082, 0.4454], ["O", 0.6157, 0.7332, 0.3966], ["Tb", 0.1359, 0.4518, 0.4439], ["Tb", 0.5065, 0.5027, 0.8185], ["In", 0.5908, 0.0391, 0.5786], ["In", 0.3973, 0.9304, 0.7166], ["O", 0.837, 0.6537, 0.4353], ["O", 0.2952, 0.0055, 0.6694], ["In", 0.825, 0.7993, 0.3885], ["O", 0.7334, 0.1383, 0.2333], ["O", 0.3631, 0.3382, 0.8717], ["Tb", 0.9813, 0.0265, 0.7319], ["O", 0.0407, 0.9126, 0.3895], ["In", 0.7708, 0.0129, 0.2873], ["In", 0.9089, 0.3214, 0.2455], ["O", 0.2476, 0.6732, 0.4132], ["O", 0.5713, 0.9123, 0.7552], ["O", 0.2221, 0.1774, 0.3647], ["O", 0.9058, 0.216, 0.3205], ["O", 0.1394, 0.7828, 0.5978], ["Tb", 0.4867, 0.5149, 0.4532], ["O", 0.4759, 0.4987, 0.5543], ["Tb", 0.1383, 0.8131, 0.8263], ["O", 0.8862, 0.0041, 0.8164], ["O", 0.6481, 0.3465, 0.3808], ["Tb", 0.9973, 0.308, 0.6542], ["Tb", 0.4532, 0.2951, 0.3351], ["In", 0.5234, 0.6628, 0.3205], ["O", 0.4651, 0.4459, 0.7298], ["In", 0.4739, 0.1045, 0.8338], ["In", 0.5292, 0.695, 0.5772], ["In", 0.8192, 0.168, 0.3966], ["In", 0.1916, 0.1763, 0.8332], ["O", 0.9683, 0.4552, 0.4945], ["O", 0.225, 0.4395, 0.6401], ["O", 0.7376, 0.0137, 0.5297], ["O", 0.0219, 0.975, 0.6501], ["O", 0.7964, 0.2543, 0.8026], ["O", 0.4661, 0.4805, 0.3569], ["O", 0.631, 0.0267, 0.3395], ["O", 0.1995, 0.1818, 0.7467], ["O", 0.2565, 0.041, 0.8529], ["In", 0.3208, 0.5063, 0.7157], ["In", 0.8755, 0.2417, 0.5205], ["O", 0.717, 0.5593, 0.7874], ["O", 0.0483, 0.002, 0.5256], ["Tb", 0.8413, 0.1452, 0.8589], ["O", 0.802, 0.6795, 0.3164], ["Tb", 0.7984, 0.4882, 0.3237], ["O", 0.9872, 0.2328, 0.4501], ["O", 0.3671, 0.6988, 0.3056], ["In", 0.0119, 0.6187, 0.5481], ["Tb", 0.119, 0.2448, 0.3114], ["Tb", 0.2531, 0.6591, 0.6215], ["O", 0.2703, 0.3692, 0.4692], ["O", 0.5047, 0.1485, 0.7463], ["O", 0.028, 0.8608, 0.7657], ["O", 0.9569, 0.0135, 0.2822], ["O", 0.9354, 0.3915, 0.8858], ["O", 0.0771, 0.2657, 0.8512], ["O", 0.2107, 0.7289, 0.702], ["O", 0.0174, 0.2255, 0.5749], ["O", 0.555, 0.3681, 0.4754], ["O", 0.0958, 0.3311, 0.2325], ["O", 0.237, 0.5633, 0.535], ["Tb", 0.7931, 0.4349, 0.8321], ["Tb", 0.8123, 0.7846, 0.8153], ["O", 0.1524, 0.7817, 0.4952], ["O", 0.1087, 0.4281, 0.736], ["O", 0.0559, 0.8429, 0.2443], ["O", 0.4514, 0.6777, 0.6638], ["Tb", 0.4931, 0.1449, 0.4478], ["O", 0.7593, 0.7939, 0.7285], ["O", 0.3533, 0.5717, 0.7982], ["In", 0.8611, 0.8145, 0.2527], ["O", 0.4075, 0.0803, 0.3563], ["Tb", 0.7784, 0.4454, 0.4567], ["O", 0.2849, 0.197, 0.2663], ["O", 0.61, 0.7116, 0.8485], ["O", 0.5962, 0.0208, 0.8656], ["O", 0.8894, 0.6168, 0.6787], ["Tb", 0.481, 0.808, 0.8316], ["O", 0.8577, 0.0977, 0.6883], ["O", 0.8275, 0.9845, 0.4093], ["O", 0.2867, 0.0849, 0.4714], ["O", 0.7899, 0.5053, 0.5515], ["Tb", 0.3988, 0.8713, 0.3564], ["O", 0.9755, 0.5122, 0.271], ["O", 0.0148, 0.5807, 0.8003], ["Tb", 0.7025, 0.1518, 0.7271], ["O", 0.6015, 0.3806, 0.6506], ["In", 0.1482, 0.5875, 0.3284], ["O", 0.6719, 0.806, 0.2651], ["Tb", 0.1865, 0.986, 0.3174], ["Tb", 0.0612, 0.7352, 0.4165], ["O", 0.6179, 0.3278, 0.2727], ["O", 0.7715, 0.2377, 0.5923], ["Tb", 0.3368, 0.7615, 0.4926], ["O", 0.5191, 0.7118, 0.4926], ["O", 0.4794, 0.1163, 0.5424], ["O", 0.2463, 0.6852, 0.8728], ["Tb", 0.2335, 0.0048, 0.5551], ["In", 0.6427, 0.8601, 0.6864], ["In", 0.5757, 0.1337, 0.2824], ["Tb", 0.082, 0.8326, 0.6761], ["O", 0.3473, 0.8938, 0.7998], ["H", 0.3788, 0.9133, 0.2324], ["H", 0.0561, 0.7587, 0.2476], ["H", 0.095, 0.2828, 0.2003], ["H", 0.3075, 0.2054, 0.2283], ["H", 0.2412, 0.6823, 0.9118], ["H", 0.9216, 0.7281, 0.9118], ["H", 0.4288, 0.3068, 0.8781], ["H", 0.9667, 0.4247, 0.9218]]}, "structure_after_r2scan": {"lattice_angstrom": [[11.424, 0.0, 0.0], [-5.712, 9.894, 0.0], [0.0, 0.0, 24.647]], "sites_fractional": [["W", 0.1113, 0.6467, 0.0644], ["Se", 0.7733, 0.3102, 0.9968], ["Se", 0.7776, 0.3129, 0.1317], ["W", 0.2774, 0.9805, 0.0635], ["Se", 0.9437, 0.6438, 0.9974], ["Se", 0.9436, 0.6454, 0.1321], ["W", 0.1113, 0.1458, 0.0617], ["Se", 0.7777, 0.8114, 0.9962], ["Se", 0.7795, 0.8119, 0.1321], ["W", 0.2793, 0.4791, 0.0638], ["Se", 0.9407, 0.1448, 0.9951], ["Se", 0.9433, 0.144, 0.1291], ["W", 0.4443, 0.8116, 0.0641], ["Se", 0.1138, 0.481, 0.9971], ["Se", 0.1119, 0.4806, 0.131], ["W", 0.4453, 0.3123, 0.0626], ["Se", 0.1111, 0.9784, 0.9945], ["Se", 0.1121, 0.9827, 0.1308], ["W", 0.611, 0.6446, 0.0642], ["Se", 0.2784, 0.3133, 0.9948], ["Se", 0.279, 0.3111, 0.1299], ["W", 0.7748, 0.9769, 0.0639], ["Se", 0.4457, 0.6457, 0.9958], ["Se", 0.4444, 0.645, 0.1322], ["W", 0.6096, 0.143, 0.0645], ["Se", 0.2778, 0.8136, 0.9967], ["Se", 0.2776, 0.8138, 0.1318], ["W", 0.7756, 0.4784, 0.0643], ["Se", 0.4452, 0.1449, 0.9952], ["Se", 0.4438, 0.146, 0.1316], ["W", 0.9461, 0.8135, 0.0639], ["Se", 0.6116, 0.4799, 0.9952], ["Se", 0.6093, 0.4775, 0.132], ["W", 0.9436, 0.3132, 0.0634], ["Se", 0.6095, 0.9774, 0.9959], ["Se", 0.6091, 0.9761, 0.1323], ["Tb", 0.393, 0.2216, 0.6929], ["O", 0.8589, 0.3551, 0.6986], ["O", 0.7263, 0.8122, 0.6137], ["In", 0.6623, 0.8984, 0.454], ["O", 0.0356, 0.5067, 0.6199], ["Tb", 0.2602, 0.3645, 0.5616], ["O", 0.4499, 0.8256, 0.5746], ["O", 0.4051, 0.973, 0.2619], ["Tb", 0.1438, 0.472, 0.8265], ["O", 0.9408, 0.7177, 0.8725], ["Tb", 0.9198, 0.9982, 0.5849], ["O", 0.1806, 0.4357, 0.3548], ["O", 0.9698, 0.52, 0.3839], ["In", 0.0279, 0.5494, 0.7185], ["In", 0.8126, 0.4251, 0.6274], ["O", 0.336, 0.2288, 0.5985], ["O", 0.5033, 0.9411, 0.4399], ["O", 0.7366, 0.2213, 0.4598], ["O", 0.5808, 0.9985, 0.6606], ["Tb", 0.6984, 0.5853, 0.7003], ["O", 0.5876, 0.3155, 0.8529], ["Tb", 0.5446, 0.3395, 0.5641], ["O", 0.1862, 0.7952, 0.3343], ["Tb", 0.1386, 0.1194, 0.4472], ["O", 0.6292, 0.7288, 0.397], ["Tb", 0.1491, 0.4579, 0.4445], ["Tb", 0.5181, 0.4978, 0.82], ["In", 0.6045, 0.0392, 0.5785], ["In", 0.4091, 0.9315, 0.7159], ["O", 0.8523, 0.6603, 0.4375], ["O", 0.3078, 0.0061, 0.6673], ["In", 0.8388, 0.8014, 0.3888], ["O", 0.7656, 0.1321, 0.2301], ["O", 0.3716, 0.3372, 0.8761], ["Tb", 0.995, 0.0292, 0.7326], ["O", 0.0531, 0.92, 0.3916], ["In", 0.7936, 0.0135, 0.2993], ["In", 0.9312, 0.3187, 0.2453], ["O", 0.2595, 0.6817, 0.4122], ["O", 0.5856, 0.9134, 0.7558], ["O", 0.2394, 0.1836, 0.3653], ["O", 0.9266, 0.2259, 0.3218], ["O", 0.1556, 0.7831, 0.5977], ["Tb", 0.4986, 0.5159, 0.4525], ["O", 0.4887, 0.4996, 0.5522], ["Tb", 0.1505, 0.8135, 0.8255], ["O", 0.9001, 0.0077, 0.8168], ["O", 0.6667, 0.3472, 0.379], ["Tb", 0.0105, 0.3098, 0.6542], ["Tb", 0.4719, 0.2919, 0.3335], ["In", 0.532, 0.6627, 0.3213], ["O", 0.4779, 0.4455, 0.7306], ["In", 0.4835, 0.1059, 0.8334], ["In", 0.5437, 0.6966, 0.5763], ["In", 0.8302, 0.1854, 0.3961], ["In", 0.2017, 0.1772, 0.8355], ["O", 0.9803, 0.4572, 0.4944], ["O", 0.2394, 0.4425, 0.64], ["O", 0.7503, 0.0144, 0.5269], ["O", 0.0395, 0.9801, 0.6495], ["O", 0.8113, 0.2566, 0.8023], ["O", 0.4775, 0.4781, 0.3543], ["O", 0.6432, 0.044, 0.3364], ["O", 0.2135, 0.1849, 0.749], ["O", 0.2664, 0.0409, 0.8543], ["In", 0.3358, 0.5082, 0.7161], ["In", 0.8875, 0.2435, 0.5206], ["O", 0.7296, 0.5618, 0.7866], ["O", 0.0604, 0.0039, 0.5263], ["Tb", 0.8503, 0.1459, 0.8603], ["O", 0.8308, 0.6849, 0.3182], ["Tb", 0.8172, 0.4878, 0.3207], ["O", 0.9966, 0.2344, 0.4485], ["O", 0.3843, 0.7082, 0.3032], ["In", 0.0253, 0.6203, 0.5482], ["Tb", 0.1441, 0.2586, 0.3126], ["Tb", 0.2677, 0.6607, 0.6219], ["O", 0.2801, 0.3691, 0.4682], ["O", 0.5162, 0.1494, 0.7458], ["O", 0.0418, 0.8623, 0.7647], ["O", 0.9824, 0.0189, 0.2856], ["O", 0.9367, 0.3862, 0.8883], ["O", 0.0877, 0.2665, 0.855], ["O", 0.2228, 0.7291, 0.7027], ["O", 0.0301, 0.2286, 0.5737], ["O", 0.5685, 0.3708, 0.474], ["O", 0.1129, 0.3217, 0.2276], ["O", 0.2491, 0.5663, 0.5331], ["Tb", 0.8057, 0.437, 0.8315], ["Tb", 0.8233, 0.7857, 0.8157], ["O", 0.1632, 0.7857, 0.495], ["O", 0.1223, 0.4286, 0.7358], ["O", 0.0678, 0.8443, 0.2392], ["O", 0.4671, 0.6781, 0.664], ["Tb", 0.5036, 0.1468, 0.448], ["O", 0.7762, 0.7991, 0.7282], ["O", 0.3648, 0.5701, 0.7989], ["In", 0.8784, 0.8197, 0.2551], ["O", 0.4043, 0.0762, 0.3607], ["Tb", 0.7916, 0.4503, 0.4566], ["O", 0.3022, 0.2008, 0.2657], ["O", 0.6209, 0.7098, 0.8492], ["O", 0.6073, 0.024, 0.8668], ["O", 0.9013, 0.6166, 0.6787], ["Tb", 0.4923, 0.8073, 0.8317], ["O", 0.8683, 0.0957, 0.6863], ["O", 0.8215, 0.988, 0.3948], ["O", 0.3045, 0.1004, 0.4768], ["O", 0.8031, 0.5075, 0.5517], ["Tb", 0.4132, 0.8833, 0.3548], ["O", 0.9951, 0.5107, 0.2681], ["O", 0.0266, 0.5799, 0.8007], ["Tb", 0.7142, 0.1523, 0.7269], ["O", 0.6139, 0.3812, 0.6505], ["In", 0.1662, 0.5966, 0.3272], ["O", 0.692, 0.8105, 0.2701], ["Tb", 0.1915, 0.9907, 0.3172], ["Tb", 0.0741, 0.7385, 0.4156], ["O", 0.6364, 0.3248, 0.2691], ["O", 0.7835, 0.2376, 0.5929], ["Tb", 0.3498, 0.7694, 0.493], ["O", 0.5315, 0.7151, 0.4915], ["O", 0.4908, 0.1143, 0.5431], ["O", 0.2598, 0.6841, 0.8727], ["Tb", 0.2463, 0.0088, 0.5597], ["In", 0.6564, 0.8624, 0.6864], ["In", 0.602, 0.1329, 0.2692], ["Tb", 0.0922, 0.8318, 0.6761], ["O", 0.3604, 0.8964, 0.7992], ["H", 0.3914, 0.9009, 0.2375], ["H", 0.0683, 0.7612, 0.2465], ["H", 0.0966, 0.2462, 0.2048], ["H", 0.325, 0.2067, 0.2278], ["H", 0.2515, 0.6851, 0.9115], ["H", 0.9332, 0.7254, 0.911], ["H", 0.4363, 0.3046, 0.8813], ["H", 0.9738, 0.4248, 0.9231]]}, "definitions": "The barrier for holes is the channel's valence edge less the insulator's, and that for electrons is the insulator's conduction edge less the channel's. By our own rule, the glass's valence edge passes over one filled level for every 20 anions, which in oxides usually puts it 0.2 to 0.7 eV under the highest, and with nitrogen can put it further. Its conduction edge passes over up to as many empty levels that are spread over fewer than ten atoms.", "run_times": ["r²SCAN and HSE06 on the channel in our DFT code, 2 runs (3 to 12 atoms): 24 to 45 s each on 16 vCPUs (AMD EPYC, Intel Xeon).", "melt, quench and vibrations of the glass with PET-MAD, 6 runs (100 atoms): 1,605 to 2,419 s each on 4 vCPUs (AMD EPYC).", "r²SCAN relaxation of the glass in our DFT code, 6 runs (100 atoms): 94 to 527 s each on 16 vCPUs (AMD EPYC).", "levels of the glass in our DFT code, once with HSE06 and twice with dielectric-dependent PBE0, 6 runs (100 atoms): 306 to 399 s each on 16 vCPUs (AMD EPYC, Intel Xeon).", "melt and quench of the film with PET-MAD, 16 runs (137 atoms): 2,059 to 2,475 s each on 4 vCPUs (AMD EPYC).", "relaxation of the sheet on the film with PET-MAD and D3, 16 runs (173 atoms): 570 to 3,611 s each on 4 vCPUs (AMD EPYC).", "r²SCAN+rVV10 relaxation of the stack in our DFT code, 16 runs (173 atoms): 100 to 329 s each on 16 vCPUs (AMD EPYC, Intel Xeon)."]}